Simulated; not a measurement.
{"formula": "CuAl2Se4", "space_group": "I-42m", "property": "relaxed structure and formation energy", "method": {"name": "r²SCAN", "program": "dft", "known_error": "On compounds other than oxides and halides in our tests, it missed measured formation enthalpies by 0.06 eV per atom and volumes by 1.6% on average. Its competing phases and elements may have used any of our builds. Put on one zero, their energies agreed within 0.13 meV per atom in nine of ten, but about one magnetic run in fifty ended in another state."}, "notes": ["A learned potential took the relaxation's first steps, and DFT finished it. No distortion of lower symmetry was looked for, except any that an order of spins or orbitals brings, so the crystal may be unstable against one.", "The hull is built from a list of measured and predicted phases of these elements, in the same method. Most of those were relaxed by a learned potential and then loosely by DFT, which in a few left the potential's cell as it was.", "In our tests the cohesive energies of 22 transition metals missed by 0.4 eV per atom on average, and a compound carries its elements' errors in proportion.", "The states at the Fermi level are averaged over about 0.1 eV.", "The formation energy is relative to fcc Cu, fcc Al and trigonal Se.", "Our list of phases has no other structure of this formula, so none was compared."], "structure": {"cell": {"a": 5.301, "c": 11.65}, "sites": [["Cu", "2a", 0, 0, 0], ["Al", "4d", 0, 0.5, 0.25], ["Se", "8i", 0.239, 0.239, 0.3784]], "relaxed_in": "r²SCAN", "before_relaxation": {"source": "a calculated one from the Alexandria database", "space_group": "I-42m", "cell": {"a": 5.324, "c": 11.824}, "sites": [["Cu", "2a", 0, 0, 0], ["Al", "4d", 0, 0.5, 0.25], ["Se", "8i", 0.2372, 0.2372, 0.3785]]}}, "values": {"formation_energy_eV_per_atom": -0.75, "energy_above_hull_meV_per_atom": 40, "cohesive_energy_eV_per_atom": 3.78, "band_gap_eV": 0.0, "states_at_fermi_level_per_eV_per_atom": 0.59, "unenhanced_sommerfeld_coefficient_mJ_per_K2_per_mol_of_atoms": 1.4, "density_g_per_cm3": 4.4, "volume_Å3_per_atom": 23.38, "magnetic_order": "none", "dimensions_of_bonding": 3, "is_polar": false, "nearest_neighbours_Å": {"Al–Se": 2.4, "Cu–Se": 2.42}, "neighbours": {"Cu": "4 Se at 2.42 Å [CuSe₄ tetrahedron]", "Al": "4 Se at 2.40 Å [AlSe₄ tetrahedron, angles 103 to 113°]", "Se": "2 Al at 2.40 Å and 1 Cu at 2.42 Å"}, "shortest_distances_of_other_pairs_Å": {"Al–Al": 3.75, "Cu–Al": 3.94}, "lowest_mixture_of_other_formulas": [{"formula": "CuAl5Se8", "space_group": "C2", "share_of_atoms": 0.5, "formation_energy_eV_per_atom": -0.935, "structure_is_by_analogy": true}, {"formula": "CuAlSe2", "space_group": "I-42d", "share_of_atoms": 0.429, "formation_energy_eV_per_atom": -0.753, "structure_is_from": "the Materials Project"}, {"formula": "Se", "share_of_atoms": 0.071}], "energy_above_that_mixture_meV_per_atom": 40}, "notes_on_the_results": {"notes": ["Through its 4 Se, Cu shares corners with 8 Al. Through its 4 Se, Al shares corners with 4 Cu and 4 Al (Al–Se–Al 103°).", "The relaxed crystal is itself among the listed phases, one from Alexandria.", "Weak moments appear on a coarse mesh of k-points, but not on the finest."]}, "run_times": {"relaxation_and_ground_state": ["The learned potential PET-MAD, first guess at the structure, which DFT may not use (7 atoms): 12 s on 4 vCPUs (AMD EPYC).", "r²SCAN single point, 10 runs: from 10 s (7 atoms, 200 k-points, light settings) to 45 s (7 atoms, 600 k-points, spin-polarised) on 4 vCPUs (AMD EPYC), summing to 3.5 min.", "r²SCAN single point, 2 runs (14 atoms, 128 k-points, spin-polarised, light settings): 13 to 14 s each on 16 vCPUs (AMD EPYC).", "r²SCAN relaxation (7 atoms, 245 k-points, spin-polarised, 5 steps): 14 s on 16 vCPUs (AMD EPYC).", "r²SCAN single point with band energies (7 atoms, 288 k-points, bands at 153 k-points): 27 s on 4 vCPUs (AMD EPYC).", "Together these used 28 vCPU-minutes."]}}